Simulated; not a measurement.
{"formula": "Nb2N", "space_group": "P-31m", "property": "orbital make-up of the electronic states", "method": {"name": "r²SCAN, with Löwdin's projections of the states", "program": "our DFT code", "known_error": "In our tests on 61 crystals, our DFT code and VASP agreed within 0.05 eV on a centre and 1 point on a share nine times in ten, but another choice of orbitals often changes a share by 10 to 60% of itself, and typically moves a centre by 0.1 eV, or by 0.3 for an early metal's d and 0.7 for a metal's p."}, "notes": ["Our DFT code projects the states on free atoms' orbitals, made orthogonal by Löwdin's method, and our own script averages over energy, so counts and shares are approximate.", "A shell's centre is the mean energy of the middle 80% of its filled states, over all its element's atoms, and its marks are the means around their 10% and 90% points. Its count includes its share of the bonds, so a formally empty shell has one too.", "What a shell has below the lowest energy that is counted, as in the 2s bands of N, O and F, is left out, so its count can be short.", "Energies are from the Fermi level, and states are counted down to −12 eV. A shell may have gaps between its marks, so its centre is a mean and needn't be a level. Weight in a distant band can pull a mark far out, and the centre too.", "Densities of states are of both spins, and are converged to about 5%, except beside narrow peaks and in dips. Those at the Fermi level are averaged over about 0.1 eV, so beside a steep edge they take in its tail.", "The rest of the states lies in shells that aren't named, such as most elements' outer s, or in no orbital, as between the atoms. Most metals' empty p shells aren't projected on, so their neighbours' counts and shares take in part of that weight."], "values": {"filled_shells": {"Nb 4d": {"electrons_per_atom": 3.9, "centre_eV": -2.94, "lower_mark_eV": -6.7, "upper_mark_eV": -0.8}, "N 2p": {"electrons_per_atom": 4.0, "centre_eV": -6.24, "lower_mark_eV": -7.4, "upper_mark_eV": -4.2}}, "states_at_the_fermi_level_per_eV_per_atom": 0.37, "mean_states_per_eV_per_atom_in_ranges_from_the_fermi_level": {"−1.5 to 0 eV": 0.45, "−0.3 to 0 eV": 0.33, "0 to 0.3 eV": 0.43, "0 to 1.5 eV": 0.62}, "shares_at_the_fermi_level_percent": {"Nb 4d": 89, "N 2p": 4, "the rest": 7}, "states_at_the_fermi_level_per_eV_per_atom_of_its_element": {"Nb 4d": 0.5, "N 2p": 0.042}}, "structure": {"cell": {"a": 5.303, "c": 4.977}, "sites": [["Nb", "6k", 0.3337, 0, 0.2482], ["N", "1a", 0, 0, 0], ["N", "2d", "1/3", "2/3", 0.5]], "relaxed_in": "r²SCAN", "starting_structure": "a calculated one from the Materials Project"}, "ground_state": {"method": "r²SCAN", "program": "our DFT code", "energy_above_hull_meV_per_atom": 0, "magnetic_order": "none"}, "notes_on_the_results": {"notes": ["Within 1.5 eV of the Fermi level the density of states, per eV and atom and averaged over about 0.1 eV, is highest (0.79) at −1.30 eV. Within 1.5 eV of the Fermi level it is lowest (0.28) at −0.70 eV."]}, "run_times": {"this_property": ["Our DFT code, r²SCAN single point with density of states (9 atoms, 448 k-points, 2,548-point k-mesh for the density of states): 10 s on 16 vCPUs (AMD EPYC)."]}}